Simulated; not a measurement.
{"formula": "CsKOsBr6", "space_group": "C2", "property": "magnetic ground state among collinear orders", "method": {"name": "r²SCAN+rVV10", "program": "dft", "known_error": "On insulators without a U in our tests, it told rightly whether a magnet has a net moment or is an antiferromagnet in 124 of 135, missed measured ordered moments by 0.4 μB on average, and gave an order to 9 of 22 that really have none. Its competing phases and elements may have used any of our builds. Put on one zero, their energies agreed within 0.13 meV per atom in nine of ten, but about one magnetic run in fifty ended in another state."}, "notes": ["The moments are spins alone, and a site's is that within a sphere whose radius is about 0.4 of its atom's shortest bond. That holds only a third to three quarters of a 4d or 5d ion's spin.", "A label such as Br2 counts that element's sites, in the structure's order.", "The values with spin–orbit coupling rest on a further run, with no atom moved and the spins started along c. All the others leave it out.", "Without a U, the gap in r²SCAN+rVV10 of a compound with moments on an open d shell can be several times too narrow.", "The magnetic orders were compared without spin–orbit coupling, which is strong on Os, and can change which is lowest."], "caution": "Some of these results are doubtful; see the notes after them.", "structure": {"cell": {"a": 8.317, "b": 11.064, "c": 7.594, "beta": 98}, "sites": [["Cs", "2a", 0, 0, 0], ["K", "2b", 0, 0.71, 0.5], ["Os", "2b", 0, 0.2931, 0.5], ["Br", "4c", 0.1708, 0.2921, 0.2513], ["Br", "4c", 0.1732, 0.4511, 0.6626], ["Br", "4c", 0.1767, 0.1366, 0.6643]], "relaxed_in": "r²SCAN+rVV10", "starting_structure": "a calculated one from the Alexandria database"}, "values": {"magnetic_order": "antiferromagnetic", "kind_of_order_is_decided_in_this_method": true, "net_moment_μB_per_formula_unit": 0.0, "site_moments_μB": {"Os": [1.24, -1.24], "Br2": [0.04, -0.04], "Br1": [0.03, -0.03], "Br3": [0.03, -0.03]}, "with_spin_orbit": {"sizes_of_spin_moments_μB": {"Os": 1.14}}, "without_it_on_the_same_k_points": {"sizes_of_spin_moments_μB": {"Os": 1.24}}, "list_of_orders": [{"order": "the ground state's order (spins opposed in all of the Os–Os pairs at 6.92 Å and all at 7.59 Å)", "energy_meV_per_magnetic_atom": -11.3}, {"order": "spins opposed in all of the Os–Os pairs at 6.92 Å and none at 7.59 Å", "energy_meV_per_magnetic_atom": -11.3}, {"order": "spins opposed in half of the Os–Os pairs at 6.92 Å and none at 7.59 Å", "energy_meV_per_magnetic_atom": -5.7}, {"order": "spins opposed in none of the Os–Os pairs at 6.92 Å and all at 7.59 Å", "energy_meV_per_magnetic_atom": -0.2}, {"order": "parallel spins", "energy_meV_per_magnetic_atom": 0}]}, "ground_state": {"method": "r²SCAN+rVV10", "program": "dft", "energy_above_hull_meV_per_atom": 121}, "notes_on_the_results": {"notes": ["By their coarse meshes of k-points, the list's energies can be several meV off.", "The crystal's relaxation began in space group P312 with 9 atoms in the primitive cell, and didn't keep that symmetry.", "Spins are opposed in all of the Os–Os pairs at 6.92 Å and in all at 7.59 Å. With its spins parallel, the net moment is 2.00 μB per formula unit, which counts the spin outside the spheres too.", "This is the lowest state found from 16 collinear starts. The list's distances and energies, per Os, are from rougher runs with fewer k-points, on one structure close to the final one. With the two compared states relaxed and with the full k-points, this state lies 10.9 meV per Os below parallel spins.", "The starting structure's symmetry leaves electrons in a partly filled degenerate level, which this order's lower symmetry splits. Parallel spins weren't found with the same distortion, so the small difference between the two may hold more than a coupling of the spins.", "By the formula's charges, its Os has four 5d electrons, and in an octahedron spin–orbit coupling usually leaves such an ion with no moment (J = 0). So the real crystal may well have no moments on Os, and no order of them. In our tests K₂OsBr₆ and Ba₂YIrO₆ kept their moments even with the coupling, though both are really non-magnetic (Warzanowski et al., doi:10.1103/PhysRevB.108.125120, 2023; and Hammerath et al., arXiv:1707.06027, 2017)."]}}